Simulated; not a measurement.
{"formula": "Sc3GeS2", "space_group": "P-3m1", "property": "relaxed structure and formation energy", "method": {"name": "r²SCAN", "program": "dft", "known_error": "On compounds other than oxides and halides in our tests, it missed measured formation enthalpies by 0.06 eV per atom and volumes by 1.6% on average. Its competing phases and elements may have used any of our builds. Put on one zero, their energies agreed within 0.13 meV per atom in nine of ten, but about one magnetic run in fifty ended in another state."}, "notes": ["A learned potential took the relaxation's first steps, and DFT finished it. No distortion of lower symmetry was looked for, except any that an order of spins or orbitals brings, so the crystal may be unstable against one.", "The hull is built from a list of measured and predicted phases of these elements, in the same method. Most of those were relaxed by a learned potential and then loosely by DFT, which in a few left the potential's cell as it was.", "In our tests the cohesive energies of 22 transition metals missed by 0.4 eV per atom on average, and a compound carries its elements' errors in proportion.", "The states at the Fermi level are averaged over about 0.1 eV.", "A label such as Sc1 counts that element's sites, in the structure's order.", "The formation energy is relative to hcp Sc (ferromagnetic in r²SCAN, unlike the real metal; the moments lower that metal by about 40 meV per Sc atom), diamond Ge and orthorhombic S₈."], "values": {"formation_energy_eV_per_atom": -1.712, "energy_above_hull_meV_per_atom": 48, "cohesive_energy_eV_per_atom": 5.36, "band_gap_eV": 0.0, "states_at_fermi_level_per_eV_per_atom": 0.33, "unenhanced_sommerfeld_coefficient_mJ_per_K2_per_mol_of_atoms": 0.77, "density_g_per_cm3": 3.98, "volume_Å3_per_atom": 18.91, "magnetic_order": "none", "dimensions_of_bonding": 3, "is_polar": false, "nearest_neighbours_Å": {"Sc–S": 2.63, "Sc–Ge": 2.66}, "neighbours": {"Sc1": "6 S at 2.63 Å [ScS₆ octahedron]", "Sc2": "3 Ge at 2.66 Å and 3 S at 2.70 Å", "Ge": "6 Sc at 2.66 Å [octahedron]", "S": "6 Sc (3 at 2.63 and 3 at 2.70 Å) [SSc₆ octahedron]"}, "shortest_distances_of_other_pairs_Å": {"Sc–Sc": 3.76, "Ge–Ge": 3.76}, "lowest_mixture_of_other_formulas": [{"formula": "Sc4GeS3", "space_group": "I4/mmm", "share_of_atoms": 0.889, "formation_energy_eV_per_atom": -1.856, "structure_is_from": "Alexandria"}, {"formula": "ScGe", "space_group": "Cmcm", "share_of_atoms": 0.111, "formation_energy_eV_per_atom": -0.895, "structure_is_from": "the Materials Project"}], "energy_above_that_mixture_meV_per_atom": 37}, "structure": {"cell": {"a": 3.759, "c": 9.27}, "sites": [["Sc", "1a", 0, 0, 0], ["Sc", "2d", "1/3", "2/3", 0.3332], ["Ge", "1b", 0, 0, 0.5], ["S", "2d", "1/3", "2/3", 0.8397]], "relaxed_in": "r²SCAN", "before_relaxation": {"source": "a guess, made by putting other elements into another crystal's structure, and relaxing or resizing it with learned potentials", "space_group": "P-3m1", "cell": {"a": 3.752, "c": 9.335}, "sites": [["Sc", "1a", 0, 0, 0], ["Sc", "2d", "1/3", "2/3", 0.3348], ["Ge", "1b", 0, 0, 0.5], ["S", "2d", "1/3", "2/3", 0.8411]]}}, "notes_on_the_results": {"notes": ["Through its 6 S, Sc1 shares edges with 12 Sc, and corners with 6 Sc (Sc–S–Sc 178°). Through its 3 S, Sc2 shares edges with 3 Sc, and corners with 9 Sc (Sc–S–Sc 88 to 178°). That count leaves out Ge.", "The crystal lies 48 meV per atom above another structure of this formula, one from Alexandria in space group Immm. That structure has a formation energy of −1.760 eV per atom and 18.9 Å³ per atom, and is listed with 6 atoms in its primitive cell. On its own mesh of k-points, that structure's gap is zero in r²SCAN.", "The relaxed crystal is itself among the listed phases, one built by analogy with a form of Y₃GeS₂.", "No lower state came from starting with parallel or opposed spins."]}, "run_times": {"relaxation_and_ground_state": ["The learned potential PET-MAD, first guess at the structure, which DFT may not use (6 atoms): 12 s on 4 vCPUs (AMD EPYC).", "r²SCAN single point, 7 runs: from 6 s (6 atoms, 72 k-points, spin-polarised) to 13 s (12 atoms, 200 k-points, spin-polarised, light settings) on 4 vCPUs (AMD EPYC), summing to 60 s.", "r²SCAN single point, 2 runs (12 atoms, 200 k-points, spin-polarised, light settings): 7 to 10 s each on 16 vCPUs (AMD EPYC).", "r²SCAN relaxation (6 atoms, 400 k-points, 5 steps): 12 s on 4 vCPUs (AMD EPYC).", "r²SCAN single point with band energies (6 atoms, 540 k-points, bands at 202 k-points): 11 s on 4 vCPUs (AMD EPYC).", "Together these used 11 vCPU-minutes."]}}